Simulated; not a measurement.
{"formula": "Cs2GeI2Br2", "space_group": "I4/mmm", "property": "spin–orbit splittings at the band edges", "method": {"name": "r²SCAN with spin–orbit coupling", "program": "dft", "known_error": "In our tests on 11 semiconductors with no atom heavier than tellurium, r²SCAN's split-off energies were typically 5% under the measured ones (in Carrier and Wei, arXiv:cond-mat/0403409), while its gaps are usually too narrow, and its spin splittings have had only one test against measurement (Sakano et al., arXiv:1205.3005)."}, "notes": ["The bands, and so the gap, were made self-consistent with spin–orbit coupling, with no atom moved.", "The crystal has an inversion, which with time reversal keeps every level twofold, so no band's spins are split.", "Coordinates of k are in the reciprocal axes of the conventional cell.", "The remaining notes are on the crystal's structure and ground state.", "With spin–orbit coupling a gap in r²SCAN+rVV10 is usually too narrow, so it needn't be nearer the real one than the gap without."], "caution": "The crystal's structure or ground state is in some doubt; see the notes after the results.", "structure": {"cell": {"a": 5.804, "c": 17.947}, "sites": [["Cs", "4e", 0, 0, 0.3535], ["Ge", "2a", 0, 0, 0], ["I", "4c", 0, 0.5, 0], ["Br", "4e", 0, 0, 0.1568]], "relaxed_in": "r²SCAN+rVV10", "starting_structure": "a calculated one from the Open Quantum Materials Database"}, "values": {"r²SCAN_gap_without_the_coupling_eV": 1.01, "r²SCAN_gap_with_the_coupling_eV": 0.88, "valence_top_at": "zone-boundary point k = (0.5, 0.5, 0)", "conduction_bottom_at": "zone-boundary point k = (0.5, 0.5, 0)", "valence_spin_splitting_meV": 0, "valence_spin_splitting_coefficient_α_eV_Å": 0, "conduction_spin_splitting_meV": 0, "conduction_spin_splitting_coefficient_α_eV_Å": 0}, "ground_state": {"method": "r²SCAN+rVV10", "program": "dft", "energy_above_hull_meV_per_atom": 54, "magnetic_order": "none"}, "notes_on_the_results": {"notes": ["Without the coupling, neither edge is a threefold level that lies clear of the other bands, so no split-off energy is given.", "The remaining notes are on the crystal's structure and ground state.", "The crystal lies 54 meV per atom above another structure of this formula, one from our own calculations in space group I4/mmm too but with its atoms arranged differently.", "At its size, the gap in r²SCAN+rVV10 is typically 20 to 40% too narrow, by our tests, and can be under half the real one."]}, "run_times": {"this_property": ["r²SCAN single point, 2 runs (7 atoms): 9 s (32 k-points) and 17 s (147 k-points) on 4 vCPUs (Intel Xeon).", "r²SCAN single point with band energies, 2 runs (7 atoms, 32 k-points): 12 s (bands at 13 k-points) and 19 s (bands at 41 k-points) on 4 vCPUs (Intel Xeon).", "r²SCAN+SOC single point with band energies (7 atoms, 32 k-points, with a search for the band edges over many further k-points): 10 s on 16 vCPUs (Intel Xeon).", "Together these used 6.5 vCPU-minutes."]}}